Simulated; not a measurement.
{"formula": "La2Cu4Ga3Si", "space_group": "P-4m2", "property": "orbital make-up of the electronic states", "method": {"name": "r²SCAN, with Löwdin's projections of the states", "program": "our DFT code", "known_error": "In our tests on 61 crystals, our DFT code and VASP agreed within 0.05 eV on a centre and 1 point on a share nine times in ten, but another choice of orbitals often changes a share by 10 to 60% of itself, and typically moves a centre by 0.1 eV, or by 0.3 for an early metal's d and 0.7 for a metal's p."}, "notes": ["Our DFT code projects the states on free atoms' orbitals, made orthogonal by Löwdin's method, and our own script averages over energy, so counts and shares are approximate.", "A shell's centre is the mean energy of the middle 80% of its filled states, over all its element's atoms, and its marks are the means around their 10% and 90% points. Its count includes its share of the bonds, so a formally empty shell has one too.", "Energies are from the Fermi level, and states are counted down to −12 eV, or −17 for La 5d, Ga 4s, Ga 4p and Si 3p. A shell may have gaps between its marks, so its centre is a mean and needn't be a level. Weight in a distant band can pull a mark far out, and the centre too.", "Densities of states are of both spins, and are converged to about 5%, except beside narrow peaks and in dips. Those at the Fermi level are averaged over about 0.1 eV, so beside a steep edge they take in its tail.", "The rest of the states lies in shells that aren't named, such as most elements' outer s, or in no orbital, as between the atoms. Most metals' empty p shells aren't projected on, so their neighbours' counts and shares take in part of that weight.", "The d shell of La is wide enough to take in part of the neighbours' states, so its weight in the filled states and at the Fermi level can be too high.", "The f shell of La is empty in the free atom, so its count is mixed in from other states, and its weight in the filled states and at the Fermi level depends much on the projection."], "values": {"filled_shells": {"La 5d": {"electrons_per_atom": 2.3, "centre_eV": -2.42, "lower_mark_eV": -7.1, "upper_mark_eV": -0.2}, "La 4f": {"electrons_per_atom": 0.2, "centre_eV": -1.79, "lower_mark_eV": -4.9, "upper_mark_eV": -0.2}, "Cu 3d": {"electrons_per_atom": 9.7, "centre_eV": -3.34, "lower_mark_eV": -4.1, "upper_mark_eV": -2.5}, "Ga 4s": {"electrons_per_atom": 1.3, "centre_eV": -6.35, "lower_mark_eV": -8.5, "upper_mark_eV": -1.8}, "Ga 4p": {"electrons_per_atom": 2.5, "centre_eV": -2.48, "lower_mark_eV": -7.1, "upper_mark_eV": -0.3}, "Si 3p": {"electrons_per_atom": 3.0, "centre_eV": -3.18, "lower_mark_eV": -6.9, "upper_mark_eV": -0.8}}, "states_at_the_fermi_level_per_eV_per_atom": 0.48, "mean_states_per_eV_per_atom_in_ranges_from_the_fermi_level": {"−1.5 to 0 eV": 0.53, "−0.3 to 0 eV": 0.58, "0 to 0.3 eV": 0.47, "0 to 1.5 eV": 0.34}, "shares_at_the_fermi_level_percent": {"La 5d": 37, "Ga 4p": 33, "Cu 3d": 11, "Si 3p": 5, "La 4f": 3, "Ga 4s": 3, "the rest": 8}, "states_at_the_fermi_level_per_eV_per_atom_of_its_element": {"La 5d": 0.88, "La 4f": 0.082, "Cu 3d": 0.13, "Ga 4s": 0.042, "Ga 4p": 0.52, "Si 3p": 0.26}}, "structure": {"cell": {"a": 4.249, "c": 9.973}, "sites": [["La", "2g", 0, 0.5, 0.2504], ["Cu", "1a", 0, 0, 0], ["Cu", "1b", 0.5, 0.5, 0], ["Cu", "2g", 0, 0.5, 0.6232], ["Ga", "1c", 0.5, 0.5, 0.5], ["Ga", "2g", 0, 0.5, 0.8739], ["Si", "1d", 0, 0, 0.5]], "relaxed_in": "r²SCAN", "starting_structure": "a calculated one from the Alexandria database"}, "ground_state": {"method": "r²SCAN", "program": "our DFT code", "energy_above_hull_meV_per_atom": 50, "magnetic_order": "none"}, "notes_on_the_results": {"notes": ["Within 1.5 eV of the Fermi level the density of states, per eV and atom and averaged over about 0.1 eV, is highest (0.69) at −0.30 eV. Within 1.5 eV of the Fermi level it is lowest (0.19) at +1.30 eV."]}, "run_times": {"this_property": ["Our DFT code, r²SCAN single point with density of states (10 atoms, 324 k-points, 1,792-point k-mesh for the density of states): 40 s on 16 vCPUs (AMD EPYC)."]}}